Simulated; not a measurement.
{"formula": "CsCuMgF6", "space_group": "Imma", "property": "band gap", "method": {"name": "HSE06, without phonons or spin–orbit coupling", "program": "dft", "known_error": "In our tests on 44 magnetic insulators of 3d metals, HSE06 missed the measured gap, mostly an edge of absorption, by 0.7 eV on average, and was usually too wide."}, "notes": ["Excitations within a partly filled d shell can absorb light far below this gap.", "Coordinates of k are in the reciprocal axes of the conventional cell.", "The remaining notes are on the crystal's structure and ground state.", "r²SCAN can choose the wrong magnetic order, or give one to a crystal that really has none."], "structure": {"cell": {"a": 7.201, "b": 7.209, "c": 10.2}, "sites": [["Cs", "4e", 0, 0.25, 0.6205], ["Cu", "4a", 0, 0, 0], ["Mg", "4c", 0.25, 0.25, 0.25], ["F", "4e", 0, 0.25, 0.3211], ["F", "4e", 0, 0.25, 0.941], ["F", "16j", 0.1864, 0.0481, 0.1233]], "relaxed_in": "r²SCAN", "starting_structure": "a calculated one from the Alexandria database"}, "values": {"band_gap_eV": 3.6, "gap_type": "indirect, but nearly direct", "valence_top_at": "zone-boundary point k = (0.5, 0.5, 0)", "conduction_bottom_at": "zone-boundary point k = (0, 0.5, 0.5)", "least_direct_gap_eV": 3.62, "least_direct_gap_at": "zone-boundary point k = (0.5, 0.5, 0)"}, "ground_state": {"method": "r²SCAN", "program": "dft", "energy_above_hull_meV_per_atom": 0, "band_gap_eV": 1.7, "magnetic_order": "antiferromagnetic"}, "run_times": {"this_property": ["HSE06 single point with band energies (18 atoms, 3×3×3 k-mesh, bands at 5 k-points, spin-polarised): 51 s on 16 vCPUs (Intel Xeon)."]}}